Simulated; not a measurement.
{"formula": "Sc2AuSn", "space_group": "I4/mmm", "property": "plasma frequency and Fermi velocity", "method": {"name": "r²SCAN", "program": "The DFT code and BoltzTraP2 26.3.1", "known_error": "In our tests on 28 metals, its plasma frequencies missed the measured ones by 13% in the median and were mostly too high, most of all in the magnets Fe and FeSn, at 1.7 and 2.6 times the measured."}, "notes": ["BoltzTraP2 interpolated the bands from 312 irreducible k-points. The sums over the Fermi surface are at 300 K, without spin–orbit coupling. The plasma frequency is Drude's, unscreened. All electrons are taken to have one mean free path λ, which isn't calculated. Correlations that make electrons heavier are left out.", "These are the figures of the magnetic order that is given, and can change much with that order."], "caution": "The crystal's structure or ground state is in some doubt; see the notes after the results.", "structure": {"cell": {"a": 4.469, "c": 8.234}, "sites": [["Sc", "4d", 0, 0.5, 0.25], ["Au", "2a", 0, 0, 0], ["Sn", "2b", 0, 0, 0.5]], "relaxed_in": "r²SCAN", "starting_structure": "a calculated one from the Alexandria database"}, "values": {"plasma_frequency_eV": 4.39, "rms_fermi_velocity_1e5_m_per_s": 4.89, "resistivity_times_mean_free_path_1e-16_ohm_m2": 14.4, "lowest_plasma_frequency_eV": 3.68, "highest_plasma_frequency_eV": 4.71, "resistivity_times_mean_free_path_along_best_axis_1e-16_ohm_m2": 12.8, "resistivity_times_mean_free_path_along_worst_axis_1e-16_ohm_m2": 19.4}, "ground_state": {"method": "r²SCAN", "program": "dft", "energy_above_hull_meV_per_atom": 107, "magnetic_order": "antiferromagnetic", "kind_of_order_is_decided_in_this_method": false}, "notes_on_the_results": {"notes": ["The plasma frequency is 4.71 eV in the ab plane and 3.68 along c, with a root mean square of 4.39. On their own k-mesh, these sums have 0.63 states per eV and atom at the Fermi level.", "The resistivity times λ is 12.8 × 10⁻¹⁶ Ω m² in the ab plane and 19.4 along c, with a harmonic mean of 14.4.", "The remaining notes are on the crystal's structure and ground state.", "The magnetic order is undecided, since the lowest states are too close to rank with confidence. DFT often gives a metal weak moments that the real one lacks, so this one's may not be real."]}, "run_times": {"this_property": ["r²SCAN single point with band energies, 5 runs (8 atoms, 1,600 k-points, spin-polarised): from 17 s (bands at 56 k-points) to 64 s (bands at 320 k-points) on 16 vCPUs, summing to 3.4 min.", "BoltzTraP2, band interpolation and Boltzmann transport, 3 runs (8 atoms, 16 bands): from 10 s (56 irreducible k-points) to 23 s (312 irreducible k-points) on 4 vCPUs (AMD EPYC), summing to 48 s.", "Together these used 57 vCPU-minutes."]}}